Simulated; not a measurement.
{"formula": "Zr3Au2Ga4", "space_group": "C2/m", "property": "relaxed structure and formation energy", "method": {"name": "r²SCAN", "program": "our DFT code", "known_error": "On alloys and other crystals with few anions or none in our tests, it missed measured formation enthalpies by 0.05 eV per atom and volumes by 1.5% on average. Its competing phases and elements may have used any of our builds. Put on one zero, their energies agreed within 0.13 meV per atom in nine of ten, but about one magnetic run in fifty ended in another state."}, "notes": ["A learned potential took the relaxation's first steps, and DFT finished it. No distortion of lower symmetry was looked for, except any that an order of spins or orbitals brings, so the crystal may be unstable against one.", "The values with spin–orbit coupling rest on a further run, with no atom moved. All the others leave it out. In our tests on six compounds, our DFT code and VASP differed by 0.01 eV per atom on average in the coupling's effect on the formation energy.", "The hull is built from a list of measured and predicted phases of these elements, in the same method. Most of those were relaxed by a learned potential and then loosely by DFT, which in a few left the potential's cell as it was.", "In our tests the cohesive energies of 22 transition metals missed by 0.4 eV per atom on average, and a compound carries its elements' errors in proportion.", "The states at the Fermi level are averaged over about 0.1 eV.", "A label such as Zr1 counts that element's sites, in the structure's order.", "The formation energy is relative to ω-Zr (lower in r²SCAN than its usual form), fcc Au and α-Ga.", "Our list of phases has no other structure of this formula, so none was compared."], "structure": {"cell": {"a": 10, "b": 4.369, "c": 8.238, "beta": 115.41}, "sites": [["Zr", "2a", 0, 0, 0], ["Zr", "4i", 0.3443, 0, 0.3232], ["Au", "4i", 0.3653, 0, 0.7028], ["Ga", "4i", 0.0684, 0, 0.4013], ["Ga", "4i", 0.2775, 0, 0.9468]], "relaxed_in": "r²SCAN", "before_relaxation": {"source": "a calculated one from the Alexandria database", "space_group": "C2/m", "cell": {"a": 10.046, "b": 4.437, "c": 8.33, "beta": 116.87}, "sites": [["Zr", "2a", 0, 0, 0], ["Zr", "4i", 0.3409, 0, 0.3255], ["Au", "4i", 0.3748, 0, 0.7115], ["Ga", "4i", 0.0652, 0, 0.3989], ["Ga", "4i", 0.2771, 0, 0.9464]]}}, "values": {"formation_energy_eV_per_atom": -0.622, "energy_above_hull_meV_per_atom": 46, "cohesive_energy_eV_per_atom": 4.54, "band_gap_eV": 0.0, "states_at_fermi_level_per_eV_per_atom": 0.44, "unenhanced_sommerfeld_coefficient_mJ_per_K2_per_mol_of_atoms": 1.04, "density_g_per_cm3": 9.67, "volume_Å3_per_atom": 18.06, "magnetic_order": "none", "formation_energy_with_spin_orbit_eV_per_atom": -0.64, "band_gap_with_spin_orbit_eV": 0.0, "states_at_fermi_level_with_spin_orbit_per_eV_per_atom": 0.44, "dimensions_of_bonding": 3, "is_polar": false, "nearest_neighbours_Å": {"Ga–Ga": 2.5, "Au–Ga": 2.52, "Zr–Ga": 2.88}, "neighbours": {"Zr1": "8 Ga (2 at 2.99, 4 at 3.01 and 2 at 3.08 Å), 4 Au at 3.12 Å and 2 Zr at 3.33 Å", "Zr2": "8 Ga at 2.88 to 3.09 Å, 4 Au (2 at 2.97, 1 at 3.00 and 1 at 3.04 Å) and 2 Zr at 3.22 and 3.33 Å", "Au": "4 Ga (1 at 2.52, 2 at 2.54 and 1 at 2.94 Å) and 6 Zr at 2.97 to 3.12 Å", "Ga1": "1 Ga at 2.53 Å, 3 Au (2 at 2.54 and 1 at 2.94 Å) and 6 Zr at 2.99 to 3.09 Å", "Ga2": "2 Ga at 2.50 Å, 1 Au at 2.52 Å and 6 Zr at 2.88 to 3.01 Å"}, "shortest_distances_of_other_pairs_Å": {"Au–Au": 3.83}, "lowest_mixture_of_other_formulas": [{"formula": "ZrAuGa", "space_group": "P-6m2", "share_of_atoms": 0.667, "formation_energy_eV_per_atom": -0.68, "structure_is_from": "the Materials Project"}, {"formula": "ZrGa2", "space_group": "Imma", "share_of_atoms": 0.333, "formation_energy_eV_per_atom": -0.642, "structure_is_from": "our own calculations"}], "energy_above_that_mixture_meV_per_atom": 46}, "notes_on_the_results": {"notes": ["The ZrGa₂ in the mixture lies 26 meV per atom below a measured form, which is in space group Cmmm (COD 1522709).", "No lower state came from starting with parallel or opposed spins."]}, "run_times": {"relaxation_and_ground_state": ["The learned potential PET-MAD, first guess at the structure, which DFT may not use (9 atoms): 9 s on 4 vCPUs (AMD EPYC).", "Our DFT code, r²SCAN single point, 9 runs (9 atoms): from 12 s (192 k-points, light settings) to 47 s (192 k-points, spin-polarised, light settings) on 4 vCPUs, summing to 3.7 min.", "Our DFT code, r²SCAN single point, 4 runs: from 12 s (9 atoms, 576 k-points) to 17 s (18 atoms, 120 k-points, spin-polarised, light settings) on 16 vCPUs (AMD EPYC), summing to 59 s.", "Our DFT code, r²SCAN relaxation (9 atoms, 240 k-points, 8 steps): 18 s on 16 vCPUs (AMD EPYC).", "Our DFT code, r²SCAN single point with band energies (9 atoms, 288 k-points, bands at 414 k-points): 14 s on 16 vCPUs (AMD EPYC).", "Our DFT code, r²SCAN single point with density of states (9 atoms, 120 k-points, 960-point k-mesh for the density of states): 13 s on 16 vCPUs (AMD EPYC).", "Our DFT code, r²SCAN+SOC single point with density of states (9 atoms, 120 k-points, 960-point k-mesh for the density of states): 36 s on 16 vCPUs (AMD EPYC).", "Together these used 53 vCPU-minutes."]}}